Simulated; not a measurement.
{"formula": "SrLaAgGe", "space_group": "F-43m", "property": "Bader charges", "method": {"name": "r²SCAN, with Bader's analysis of the density", "program": "our DFT code", "known_error": "In our tests on over 100 crystals, our DFT code's and VASP's mean charges of an element differed by 0.01 e in the median, and by about 0.3 e at most, in perchlorates, where our DFT code's match a calculation with all the electrons."}, "notes": ["A Bader charge is not an oxidation state: in a salt it's usually smaller, and in an alloy it also counts how the atoms share the space.", "Our own script averages the atoms' charges, and gives any maximum of the density on a bond between two like atoms of a non-metal or metalloid to those atoms.", "Electrons between the atoms, as in an electride, count as an atom's unless the density has a maximum there."], "values": {"mean_charges_e": {"Sr": 1.31, "La": 1.41, "Ag": -1.02, "Ge": -1.7}, "mean_basin_volumes_Å3": {"Sr": 19.4, "La": 25.0, "Ag": 30.5, "Ge": 35.6}}, "structure": {"cell": {"a": 7.619}, "sites": [["Sr", "4a", 0, 0, 0], ["La", "4b", 0.5, 0.5, 0.5], ["Ag", "4c", 0.25, 0.25, 0.25], ["Ge", "4d", 0.75, 0.75, 0.75]], "relaxed_in": "r²SCAN", "starting_structure": "a calculated one from the Alexandria database"}, "ground_state": {"method": "r²SCAN", "program": "our DFT code", "energy_above_hull_meV_per_atom": 106, "magnetic_order": "none"}, "run_times": {"this_property": ["Our DFT code, r²SCAN single point with Bader charges (4 atoms, 2,000 k-points): 11 s on 4 vCPUs (AMD EPYC)."]}}